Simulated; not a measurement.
{"material": "amorphous SiO₂/largely crystalline HfO₂ with an oxide layer of 75% Ce and 25% Nb", "family": "dipole layers between amorphous silica and largely crystalline hafnia", "design": {"dopant": "Nb", "codopant": "Ce", "share": 75}, "added_cations_1e14_per_cm2": {"Ce": 5.44, "Nb": 1.81}, "method": "Learned potentials made this structure. NEP89 quenched the two films, and PET-MAD relaxed them, and then, with every mass set to 25 u, melted the middle of the stack at 5000 K, held it at 3200 K for 4.5 ps, cooled it to 1400 K in 9 ps and then to 100 K, and relaxed it. r²SCAN at 500 eV (PAW, Γ point, dipole correction) then relaxed it for up to 12 steps, towards 0.12 eV/Å. Atoms tagged 0 stayed where the potentials put them, and those tagged 2 moved as one body. The undoped stacks' and crystalline oxides' values were calculated beforehand in the DFT code, with the same PAW files. A threshold shift is the vacuum step of a blank, which is the same stack with a layer of HfO₂, less this stack's.", "check_against_measurements": "This method missed its check: for six elements, differences between mean shifts were 0.32 V off, where 0.25 was allowed and predicting no change gives 0.44. That supports a large change's direction, and not its size. The other quantities are unchecked. No measured shift was compared for Ce. No measured shift was compared for Nb.", "limits": "There is no silicon channel, gate metal or fixed charge, and the layer was put at the interface by hand. The potentials have no explicit long-range electrostatics. PET-MAD's energies favour large dipoles more than r²SCAN's do, so it probably exaggerates differences between layers. The slab's free faces can set its gap. The melt's height is fixed by an assumed volume for each oxide, which the added thickness mostly repeats.", "note": "This is one small glass. Its step scatters from glass to glass by 0.6 to 1.2 V, depending on the layer, so only the mean of many is a prediction. A state's shares are as the DFT code divides it among the atoms, and another division would give other shares.", "zero_of_the_shifts": "The blank only adds HfO₂ to HfO₂, which should shift nothing, yet its vacuum step lies 0.26 ± 0.05 V from that of the stack with no layer, for an unknown cause. So the zero of these shifts is unsure by about that much, and those from the blank were mostly more negative than the measured ones.", "threshold_shift_of_all_cells_V": {"mean": -0.548, "standard_error": 0.058, "cells": 121, "mean_from_the_stack_with_no_layer": -0.285}, "r2SCAN": {"vacuum_step_hafnia_less_silica_eV": -1.289, "slab_gap_eV": 1.194, "highest_filled_state_shares": {"O": 0.94, "Si": 0.0, "Hf": 0.03, "Ce": 0.03, "Nb": 0.0}, "lowest_empty_state_shares": {"O": 0.03, "Si": 0.0, "Hf": 0.0, "Ce": 0.96, "Nb": 0.0}, "threshold_shift_V": -0.001, "largest_force_left_eV_per_angstrom": 0.096, "dopants": {"Ce": {"effective_coordination_number": 5.47, "oxygen_bond_angstrom": 2.259, "share_of_its_oxygens_on_Si": 0.26, "share_of_its_oxygens_on_Hf": 0.59}, "Nb": {"effective_coordination_number": 4.64, "oxygen_bond_angstrom": 1.93, "share_of_its_oxygens_on_Si": 0.2, "share_of_its_oxygens_on_Hf": 0.6}}, "Si_O_Si_bridges": 41, "oxygens_on_one_Si": 14, "O_O_bonds": 0}, "structure_from_the_learned_potentials": {"cell_angstrom": [10.5, 10.5, 29.0], "elements": "O O O Si O Si Si Si Si O O O Si O O Si O O Si O Si O O Si O Si O Si O Si O O O O O Si O O Si O Si O O O O O O Si O O O O O O O Si O Si Si Si Si O Si O O O O O Si O O O O Hf O Hf Hf O O O O O O O O O Hf Hf O O O Hf O Hf O O O O Hf O Hf O O O Hf O Hf Hf O O O O Hf Hf Hf O Hf Hf O Hf O O O Hf Hf Hf O O O Hf O Hf O O O O O O O O Hf O O O O O O O O Ce O O O O Ce O O Ce Ce O Ce O O Nb O Nb Ce O O", "tags": "1010011110010111110000110000100011111101010100100001000111101011010101002212212212222111212111222221221121112122122111121111221212211121211112221111111111111111111111111", "positions_angstrom": [[2.729, 5.084, 9.995], [8.64, 5.703, 7.302], [2.019, 7.544, 10.346], [5.654, 4.928, 6.492], [6.681, 10.021, 8.601], [6.147, 1.032, 8.935], [9.435, 4.557, 10.682], [2.713, 6.274, 11.112], [1.505, 4.745, 9.004], [6.353, 4.644, 7.938], [8.553, 8.902, 7.184], [1.921, 2.567, 12.031], [1.719, 0.686, 8.283], [8.306, 0.688, 11.897], [7.166, 7.152, 12.139], [9.434, 10.237, 11.136], [4.954, 0.821, 10.01], [0.337, 0.4, 11.493], [2.967, 1.622, 5.714], [2.766, 3.223, 5.403], [8.082, 9.222, 8.681], [2.188, 3.916, 7.772], [8.022, 7.867, 9.639], [1.689, 1.253, 11.151], [8.873, 7.211, 5.155], [7.969, 4.474, 8.149], [9.904, 9.843, 5.143], [2.728, 4.519, 6.356], [4.953, 1.218, 16.773], [0.227, 0.651, 5.684], [0.451, 7.987, 6.524], [4.494, 1.259, 5.22], [9.016, 3.233, 11.541], [9.143, 10.153, 9.538], [9.418, 6.082, 11.276], [2.724, 8.389, 9.138], [1.582, 1.654, 9.562], [5.009, 9.533, 12.225], [8.563, 2.838, 5.761], [4.14, 8.907, 9.726], [8.208, 5.837, 5.731], [8.174, 4.621, 9.686], [2.876, 1.287, 7.308], [7.233, 1.931, 9.812], [8.455, 3.114, 7.374], [5.592, 3.574, 5.627], [2.011, 5.716, 12.45], [9.53, 8.482, 5.97], [0.432, 0.506, 7.299], [6.58, 5.996, 5.684], [1.726, 0.815, 5.022], [1.856, 9.708, 8.876], [4.114, 5.325, 6.618], [0.811, 6.047, 8.31], [7.326, 1.817, 5.345], [8.434, 7.413, 11.178], [0.94, 3.304, 14.688], [4.298, 10.081, 10.875], [2.251, 7.373, 15.349], [1.43, 6.865, 7.058], [7.759, 2.175, 11.366], [1.761, 5.754, 5.907], [5.926, 4.301, 17.182], [0.288, 4.155, 9.9], [8.563, 4.352, 5.075], [4.24, 6.696, 11.445], [5.712, 1.647, 7.459], [0.907, 1.477, 17.227], [5.797, 2.002, 5.888], [9.211, 8.756, 11.816], [2.737, 7.598, 7.689], [9.898, 2.016, 5.38], [8.216, 3.018, 22.165], [9.69, 10.017, 23.55], [4.359, 1.037, 19.744], [9.691, 3.017, 23.55], [1.852, 8.267, 22.446], [2.625, 5.826, 15.716], [0.485, 4.765, 23.917], [2.965, 6.517, 22.162], [7.037, 10.233, 18.131], [5.686, 6.519, 21.968], [8.544, 1.268, 23.978], [3.293, 4.767, 23.976], [8.214, 6.52, 22.166], [0.615, 7.186, 15.129], [4.996, 2.953, 20.029], [2.842, 8.199, 18.704], [0.485, 8.268, 23.92], [4.291, 9.588, 18.1], [5.685, 10.017, 21.969], [5.534, 9.834, 19.681], [6.454, 1.046, 14.79], [8.352, 8.569, 18.467], [0.439, 3.016, 21.962], [5.733, 1.267, 23.925], [2.967, 3.017, 22.161], [8.545, 8.269, 23.978], [4.439, 3.016, 23.552], [3.818, 6.482, 18.299], [7.102, 1.268, 22.454], [3.292, 1.268, 23.975], [4.316, 4.781, 20.173], [2.706, 0.337, 15.941], [7.104, 4.768, 22.452], [6.634, 2.685, 12.377], [5.434, 6.316, 19.727], [0.263, 10.238, 19.859], [0.436, 10.016, 21.963], [6.896, 4.577, 20.374], [0.437, 6.518, 21.963], [8.546, 4.77, 23.977], [2.764, 4.954, 17.561], [7.1, 8.269, 22.455], [1.854, 4.766, 22.446], [9.974, 9.749, 17.891], [0.088, 6.452, 19.855], [6.981, 1.47, 16.909], [6.85, 1.538, 20.362], [4.436, 10.017, 23.553], [1.583, 8.142, 20.302], [9.618, 4.457, 19.902], [1.606, 4.996, 20.261], [3.303, 1.017, 17.922], [1.853, 1.268, 22.446], [9.69, 6.518, 23.549], [9.23, 5.164, 15.889], [5.734, 4.767, 23.922], [9.588, 8.496, 20.055], [4.437, 6.516, 23.552], [5.688, 3.016, 21.968], [5.791, 3.162, 14.084], [0.027, 9.957, 14.972], [9.09, 6.644, 18.386], [3.292, 8.267, 23.974], [1.099, 6.666, 18.063], [0.484, 1.268, 23.917], [1.697, 1.204, 20.394], [6.32, 5.664, 17.925], [8.663, 8.07, 16.327], [8.148, 3.035, 19.722], [2.964, 10.018, 22.162], [8.213, 10.018, 22.166], [5.732, 8.267, 23.927], [3.115, 2.989, 18.599], [4.103, 2.169, 14.022], [6.906, 8.181, 19.937], [1.868, 10.062, 18.526], [2.133, 8.452, 16.613], [2.561, 3.943, 13.564], [6.158, 3.066, 18.33], [3.361, 8.041, 14.36], [8.649, 1.014, 15.816], [4.849, 4.838, 13.673], [8.202, 9.835, 14.528], [8.54, 2.657, 17.796], [9.655, 1.475, 19.914], [0.871, 3.061, 19.593], [10.047, 3.006, 16.165], [6.744, 3.553, 15.931], [5.255, 7.302, 13.114], [2.886, 0.187, 11.4], [4.399, 8.149, 20.111], [9.928, 6.656, 16.559], [0.864, 4.126, 17.521], [0.905, 10.163, 16.539], [4.507, 0.026, 14.739], [6.33, 8.897, 14.579], [4.411, 4.231, 16.671]]}, "structure_after_r2SCAN": {"cell_angstrom": [10.5, 10.5, 29.0], "elements": "O O O Si O Si Si Si Si O O O Si O O Si O O Si O Si O O Si O Si O Si O Si O O O O O Si O O Si O Si O O O O O O Si O O O O O O O Si O Si Si Si Si O Si O O O O O Si O O O O Hf O Hf Hf O O O O O O O O O Hf Hf O O O Hf O Hf O O O O Hf O Hf O O O Hf O Hf Hf O O O O Hf Hf Hf O Hf Hf O Hf O O O Hf Hf Hf O O O Hf O Hf O O O O O O O O Hf O O O O O O O O Ce O O O O Ce O O Ce Ce O Ce O O Nb O Nb Ce O O", "tags": "1010011110010111110000110000100011111101010100100001000111101011010101002212212212222111212111222221221121112122122111121111221212211121211112221111111111111111111111111", "positions_angstrom": [[2.797, 5.102, 9.921], [8.64, 5.703, 7.302], [2.11, 7.563, 10.345], [5.654, 4.928, 6.492], [6.681, 10.021, 8.601], [6.188, 1.047, 8.894], [9.459, 4.571, 10.677], [2.843, 6.275, 11.037], [1.529, 4.757, 8.996], [6.353, 4.644, 7.938], [8.553, 8.902, 7.184], [1.95, 2.691, 11.877], [1.719, 0.686, 8.283], [8.326, 0.672, 11.76], [7.335, 7.441, 12.344], [9.526, 10.271, 11.046], [5.016, 0.9, 10.001], [0.385, 0.48, 11.455], [2.967, 1.622, 5.714], [2.766, 3.223, 5.403], [8.082, 9.222, 8.681], [2.188, 3.916, 7.772], [8.004, 7.889, 9.682], [1.732, 1.33, 11.1], [8.873, 7.211, 5.155], [7.969, 4.474, 8.149], [9.904, 9.843, 5.143], [2.728, 4.519, 6.356], [4.712, 0.968, 16.271], [0.227, 0.651, 5.684], [0.451, 7.987, 6.524], [4.494, 1.259, 5.22], [9.079, 3.204, 11.493], [9.208, 10.141, 9.466], [9.386, 6.085, 11.304], [2.746, 8.414, 9.113], [1.597, 1.693, 9.518], [5.036, 9.574, 12.136], [8.563, 2.838, 5.761], [4.161, 8.995, 9.642], [8.208, 5.837, 5.731], [8.198, 4.625, 9.684], [2.876, 1.287, 7.308], [7.361, 1.923, 9.646], [8.455, 3.114, 7.374], [5.592, 3.574, 5.627], [2.173, 5.727, 12.389], [9.53, 8.482, 5.97], [0.432, 0.506, 7.299], [6.58, 5.996, 5.684], [1.726, 0.815, 5.022], [1.837, 9.715, 8.897], [4.114, 5.325, 6.618], [0.811, 6.047, 8.31], [7.326, 1.817, 5.345], [8.491, 7.47, 11.204], [0.693, 3.048, 14.215], [4.331, 10.145, 10.798], [2.051, 7.111, 14.871], [1.43, 6.865, 7.058], [7.835, 2.164, 11.197], [1.761, 5.754, 5.907], [5.67, 4.057, 16.71], [0.325, 4.197, 9.921], [8.563, 4.352, 5.075], [4.394, 6.678, 11.289], [5.712, 1.647, 7.459], [0.603, 1.213, 16.7], [5.797, 2.002, 5.888], [9.374, 8.791, 11.734], [2.737, 7.598, 7.689], [9.898, 2.016, 5.38], [7.893, 2.72, 21.578], [9.367, 9.719, 22.963], [4.066, 0.754, 19.204], [9.368, 2.72, 22.963], [1.529, 7.969, 21.86], [2.441, 5.603, 15.352], [0.162, 4.468, 23.33], [2.642, 6.219, 21.575], [6.789, 9.934, 17.589], [5.363, 6.221, 21.381], [8.221, 0.971, 23.391], [2.97, 4.47, 23.389], [7.891, 6.223, 21.579], [0.448, 6.868, 14.528], [4.665, 2.67, 19.456], [2.569, 7.977, 18.172], [0.162, 7.97, 23.334], [4.02, 9.343, 17.544], [5.362, 9.72, 21.382], [5.267, 9.584, 19.115], [6.258, 0.916, 14.294], [8.072, 8.226, 17.863], [0.116, 2.719, 21.375], [5.411, 0.969, 23.338], [2.645, 2.72, 21.575], [8.222, 7.972, 23.392], [4.116, 2.718, 22.965], [3.663, 6.388, 17.66], [6.78, 0.971, 21.867], [2.969, 0.97, 23.388], [3.959, 4.526, 19.251], [2.422, 0.107, 15.408], [6.781, 4.47, 21.865], [6.617, 2.715, 12.043], [5.17, 6.127, 19.125], [-0.052, 9.919, 19.293], [0.113, 9.718, 21.376], [6.527, 4.293, 19.811], [0.114, 6.22, 21.376], [8.223, 4.472, 23.39], [2.559, 4.705, 17.39], [6.778, 7.971, 21.868], [1.532, 4.468, 21.86], [9.703, 9.411, 17.316], [-0.192, 6.154, 19.268], [6.746, 1.167, 16.422], [6.543, 1.23, 19.777], [4.113, 9.719, 22.966], [1.257, 7.882, 19.736], [9.301, 4.181, 19.354], [1.351, 4.704, 19.597], [3.012, 0.73, 17.376], [1.53, 0.97, 21.859], [9.367, 6.22, 22.963], [9.01, 4.912, 15.21], [5.411, 4.469, 23.335], [9.244, 8.187, 19.474], [4.114, 6.218, 22.965], [5.366, 2.719, 21.381], [5.682, 2.976, 13.71], [-0.212, 9.672, 14.396], [8.877, 6.334, 17.754], [2.969, 7.97, 23.387], [0.903, 6.386, 17.54], [0.162, 0.97, 23.331], [1.372, 0.905, 19.814], [6.116, 5.442, 17.376], [8.46, 7.758, 15.69], [7.819, 2.764, 19.176], [2.641, 9.72, 21.576], [7.89, 9.721, 21.579], [5.41, 7.97, 23.34], [2.789, 2.646, 18.113], [3.945, 2.102, 13.662], [6.594, 7.845, 19.304], [1.579, 9.807, 17.972], [1.808, 8.221, 16.086], [2.488, 3.921, 13.561], [5.914, 2.795, 17.825], [3.235, 7.828, 13.991], [8.409, 0.617, 15.368], [4.889, 4.795, 13.483], [7.966, 9.485, 14.031], [8.309, 2.382, 17.273], [9.332, 1.144, 19.345], [0.505, 2.714, 18.992], [9.783, 2.75, 15.615], [6.562, 3.349, 15.508], [5.217, 7.05, 13.127], [2.933, 0.258, 11.389], [4.095, 7.932, 19.604], [9.744, 6.349, 15.948], [0.634, 3.887, 16.956], [0.608, 9.898, 15.991], [4.267, -0.097, 14.236], [6.032, 8.724, 14.484], [4.13, 3.966, 16.27]]}, "run_times": ["melt and quench of 2 cells with the learned potential PET-MAD, 64 runs (169 atoms): 2,095 to 5,695 s each on 4 vCPUs (AMD EPYC, Intel Xeon).", "r²SCAN relaxation, 127 runs (169 atoms): 546 to 6,864 s each on 16 vCPUs (AMD EPYC, Intel Xeon).", "HSE06 single point, 4 runs (169 atoms): 672 to 1,962 s each on 16 vCPUs (AMD EPYC, Intel Xeon).", "r²SCAN relaxation, with no result as it passed its time limit: 21,604 s on 16 vCPUs (Intel Xeon)."]}